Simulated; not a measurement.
{"formula": "Fe6Al5", "space_group": "C2/m", "property": "Bader charges", "method": {"name": "r²SCAN, with Bader's analysis of the density", "program": "our DFT code", "known_error": "In our tests on over 100 crystals, our DFT code's and VASP's mean charges of an element differed by 0.01 e in the median, and by about 0.3 e at most, in perchlorates, where our DFT code's match a calculation with all the electrons."}, "notes": ["Sites are numbered by element in the order of the structure's list, and are given only where an element's atoms differ by 0.05 e or more.", "A Bader charge is not an oxidation state: in a salt it's usually smaller, and in an alloy it also counts how the atoms share the space.", "Our own script averages the atoms' charges, and gives any maximum of the density on a bond between two like atoms of a non-metal or metalloid to those atoms.", "Electrons between the atoms, as in an electride, count as an atom's unless the density has a maximum there.", "The remaining notes are on the crystal's structure and ground state.", "r²SCAN puts the magnetic metals Cr, Fe and Co too low in energy beside many of their compounds, so one that has been made can seem unstable, most of all where that element is among its competing phases.", "r²SCAN can give a metal moments that are too large, or that the real one lacks, and can choose the wrong order."], "structure": {"cell": {"a": 10.096, "b": 7.855, "c": 7.561, "beta": 106.97}, "sites": [["Fe", "4e", 0.25, 0.25, 0], ["Fe", "4g", 0, 0.199, 0], ["Fe", "4i", 0.11, 0, 0.8108], ["Fe", "4i", 0.3658, 0, 0.4963], ["Fe", "8j", 0.227, 0.2742, 0.3321], ["Al", "4i", 0.1172, 0, 0.4676], ["Al", "4i", 0.1998, 0, 0.1615], ["Al", "4i", 0.3735, 0, 0.9009], ["Al", "8j", 0.0379, 0.3051, 0.7053]], "relaxed_in": "r²SCAN", "starting_structure": "a guess, made by putting other elements into another crystal's structure, and relaxing or resizing it with learned potentials"}, "values": {"mean_charges_e": {"Fe": -1.0, "Al": 1.2}, "charges_of_unlike_sites_e": {"Fe1": -1.05, "Fe2": -0.78, "Fe3": -0.89, "Fe4": -1.56, "Fe5": -0.86, "Al1": 1.08, "Al2": 1.41, "Al3": 0.98, "Al4": 1.27}, "mean_basin_volumes_Å3": {"Fe": 16.2, "Al": 9.3}}, "ground_state": {"method": "r²SCAN", "program": "our DFT code", "energy_above_hull_meV_per_atom": 37, "magnetic_order": "ferromagnetic"}, "run_times": {"this_property": ["Our DFT code, r²SCAN single point with Bader charges (22 atoms, 384 k-points, spin-polarised): 2.9 min on 16 vCPUs (AMD EPYC)."]}}